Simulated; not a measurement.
{"formula": "CaCuScS3", "space_group": "P2_1/m", "property": "band gap under pressure", "method": {"name": "r²SCAN, from cells of slightly less and more volume with the shape and atoms relaxed, at 0 K", "program": "dft", "known_error": "In our tests of r²SCAN on nine mostly stiff crystals without moments, the gap's dE/d ln V was on average 1.0 eV from the measured one and its dE/dP 7 meV per GPa, though a soft crystal's error per GPa can be many times that."}, "notes": ["The remaining notes are on the crystal's structure and ground state.", "r²SCAN puts Cu's and Ag's filled d levels too high, so such a compound's gap is typically 0.6 to 1.1 eV too narrow, and can close."], "caution": "Some of these results are doubtful; see the notes after them.", "values": {"gap_slope_with_pressure_meV_per_GPa": -15.9, "gap_slope_with_log_volume_eV": 1.08, "least_direct_gap_slope_with_log_volume_eV": 0.89, "hydrostatic_bulk_modulus_GPa": 67.8}, "structure": {"cell": {"a": 7.708, "b": 3.739, "c": 8.369, "beta": 104.06}, "sites": [["Ca", "2e", 0.195, 0.25, 0.2409], ["Cu", "2e", 0.087, 0.25, 0.5878], ["Sc", "2e", 0.6739, 0.25, 0.1661], ["S", "2e", 0.1019, 0.25, 0.8641], ["S", "2e", 0.5628, 0.25, 0.843], ["S", "2e", 0.764, 0.25, 0.4819]], "relaxed_in": "r²SCAN", "starting_structure": "a calculated one from the Alexandria database"}, "ground_state": {"method": "r²SCAN", "program": "dft", "energy_above_hull_meV_per_atom": 5, "band_gap_eV": 0.62, "magnetic_order": "none"}, "notes_on_the_results": {"notes": ["With 2% less and more volume (steps of 0.02 in ln V), and the shape and atoms relaxed, the pressure changes by +1.41 and −1.30 GPa, which is a bulk modulus of 67.8 GPa. Each 1% of volume changes a by 0.45%, b by 0.26% and c by 0.30%, and the angles too.", "The r²SCAN gap changes by −24 meV when squeezed and by +20 meV when stretched, so dE/d ln V is 1.08 eV and dE/dP is −15.9 meV per GPa.", "The least direct gap changes by −20 meV when squeezed and by +16 meV when stretched, so its dE/d ln V is 0.89 eV and its dE/dP is −13.2 meV per GPa.", "A slope of under 1 eV in the volume is within the method's error, so even its sign is unsure."]}, "run_times": {"this_property": ["r²SCAN relaxation in a fixed cell, 9 runs (12 atoms, 168 k-points): from 11 s (3 steps) to 18 s (4 steps) on 16 vCPUs (AMD EPYC), summing to 2.1 min.", "r²SCAN single point with band energies, 3 runs (12 atoms, 100 k-points): from 6 s (bands at 47 k-points) to 7 s (bands at 46 k-points) on 16 vCPUs (AMD EPYC), summing to 20 s.", "Together these used 40 vCPU-minutes."]}}